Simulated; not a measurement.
{"formula": "VMnB", "space_group": "P-62m", "property": "Bader charges", "method": {"name": "r²SCAN, with Bader's analysis of the density", "program": "our DFT code", "known_error": "In our tests on over 100 crystals, our DFT code's and VASP's mean charges of an element differed by 0.01 e in the median, and by about 0.3 e at most, in perchlorates, where our DFT code's match a calculation with all the electrons."}, "notes": ["Sites are numbered by element in the order of the structure's list, and are given only where an element's atoms differ by 0.05 e or more.", "A Bader charge is not an oxidation state: in a salt it's usually smaller, and in an alloy it also counts how the atoms share the space.", "Our own script averages the atoms' charges, and gives any maximum of the density on a bond between two like atoms of a non-metal or metalloid to those atoms.", "Electrons between the atoms, as in an electride, count as an atom's unless the density has a maximum there."], "structure": {"cell": {"a": 5.844, "c": 2.867}, "sites": [["V", "3f", 0.4098, 0, 0], ["Mn", "3g", 0.7459, 0, 0.5], ["B", "1a", 0, 0, 0], ["B", "2d", "1/3", "2/3", 0.5]], "relaxed_in": "r²SCAN", "starting_structure": "a calculated one from the Open Quantum Materials Database"}, "values": {"mean_charges_e": {"V": 1.18, "Mn": 0.01, "B": -1.18}, "charges_of_unlike_sites_e": {"B1": -1.0, "B2": -1.27}, "mean_basin_volumes_Å3": {"V": 8.5, "Mn": 10.2, "B": 9.5}}, "ground_state": {"method": "r²SCAN", "program": "our DFT code", "energy_above_hull_meV_per_atom": 69, "magnetic_order": "none"}, "run_times": {"this_property": ["Our DFT code, r²SCAN single point with Bader charges (9 atoms, 1,377 k-points): 45 s on 4 vCPUs (AMD EPYC)."]}}